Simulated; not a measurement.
{"formula": "Tl2Ba2CaCu2O8", "space_group": "I4/mmm", "property": "sound speeds, the Debye temperature, and rough estimates of the thermal conductivity", "method": {"name": "Christoffel's equation for sound, starting from the crystal as relaxed in rev-vdW-DF2", "program": "VASP 6.6.1", "run_in": "rev-vdW-DF2", "by_quantity": ["Debye temperature, longitudinal speed of sound, transverse speed of sound: rev-vdW-DF2, from the elastic constants"], "in_general": "The elastic constants, from strained cells in the ground state's own method, give the speeds and the Debye temperature. Cahill's model gives the conductivity of a glass, and Slack's formula a rough one for the crystal, with no scattering calculated and the anharmonicity guessed from Poisson's ratio. In our test on 51 measured crystals, with r²SCAN's elastic constants, Slack's was typically off by a factor of 2.6, either way. The ground state's own program gives the stresses. Our own scripts fit the elastic constants to them, and apply the published formulas."}, "structure": {"cell": {"a": 3.853, "c": 29.925}, "sites": [["Tl", "4e", 0, 0, 0.2883], ["Ba", "4e", 0, 0, 0.1171], ["Ca", "2a", 0, 0, 0], ["Cu", "4e", 0, 0, 0.4499], ["O", "4e", 0, 0, 0.2186], ["O", "4e", 0, 0, 0.3561], ["O", "8g", 0, 0.5, 0.0518]], "relaxed_in": "rev-vdW-DF2", "starting_structure": "a calculated one from the Materials Project"}, "values": {"longitudinal_sound_speed_of_a_polycrystal_in_km/s": 4.59, "shear_sound_speed_of_a_polycrystal_in_km/s": 2.55, "Debye_mean_of_the_sound_speeds_in_km/s": 2.83, "highest_sound_speed_in_any_direction_in_km/s": 4.94, "lowest_sound_speed_in_any_direction_in_km/s": 2.35, "acoustic_impedance_of_a_polycrystal_in_MRayl": 33.6, "Debye_temperature_from_the_elastic_constants_in_K": 343, "least_lattice_thermal_conductivity_at_300_K_by_Cahill's_model_in_W/(m_K)": 0.82, "lattice_thermal_conductivity_at_300_K_by_Slack's_formula_in_W/(m_K)": null}, "notes_on_the_results": {"notes": ["Sound, from the elastic constants by VASP's rev-vdW-DF2: in a polycrystal 4.59 km/s lengthwise and 2.55 in shear, from a bulk modulus of 91.1 GPa, a shear modulus of 47.5 GPa and a density of 7.31 g/cm³. Its acoustic impedance is 33.6 MRayl.", "The three waves' speeds in km/s are 4.80, 2.88 and 2.35 along a; 4.33, 2.35 and 2.35 along c. Over all directions they range from 2.35 to 4.94.", "Debye temperature: 343 K, from a mean speed of 2.83 km/s, which is over the single crystal's directions and weights the slowest waves most.", "Cahill's model gives 0.82 W/(m K) at 300 K for the conductivity that its lattice would have as a glass, which is roughly the least that it could have.", "In rev-vdW-DF2 it is a metal, whose electrons carry and scatter heat, so Slack's estimate is left out."]}, "run_times": {"this_calculation": ["The learned potential PET-OMat, finite-difference Hessian to precondition DFT's relaxation, 4 runs (15 atoms): 13 to 14 s each on 4 vCPUs (AMD EPYC), summing to 54 s.", "VASP, rev-vdW-DF2 relaxation in a fixed cell for the elastic constants, 4 runs (15 atoms, 15×15×15 k-mesh): from 69 min (3 steps) to 2.7 h (4 steps) on 32 vCPUs, summing to 8.0 h.", "Together these used 257 vCPU-hours."]}}